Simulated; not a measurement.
{"property": "migration barrier, by several methods", "host": "CaF2", "host_structure": "fluorite-type", "defect": "interstitial Cu", "charge": 2, "unpaired_electrons": 1, "definition": "The highest point of the lowest path that was found on which the guest can travel without end in at least one direction, counted from the defect's lowest form (a form is a relaxed local minimum), at a fixed charge and spin. As for diffusion in equilibrium, the path needn't pass through that form, though a guest that starts there has to get out of it first. The guest may take a host atom's site while that atom stays beside it (within 3.3 Å for the lowest form, unless the path has a lower one, and about 4.7 Å on the way, or 0.3 Å more in the larger cell). It leaves out the energy to form the defect, and any trapping at others. That path is r²SCAN's, for travel in all three dimensions. A rough first look in r²SCAN tried the charges +2, +1 and 0. This one was taken as the lowest of those over part of the gap. It needn't be the stable one at a given Fermi level.", "in_every_method": "The structures are r²SCAN's, in fixed supercells on the host's r²SCAN lattice, and the other methods' values are at those. A method shares the doubts of those that it builds on. There is no zero-point, thermal or spin–orbit term, and the two functionals have no added dispersion term. The number of unpaired electrons is held. A charged cell has a uniform background, and no correction, which would nearly cancel in a barrier.", "check_against_measurements": "Only the two functionals were set against measurements of anything like this defect. The search can miss a lower form or path, which no later method would mend, and a measured barrier can include trapping or be along a harder direction.", "methods": [{"method": "r²SCAN", "program": "dft", "how": "Plane-wave PAW DFT, on the host's r²SCAN lattice, with the supercell fixed and all atoms free. Forms were relaxed from many starts and joined by climbing-image elastic bands, in r²SCAN at 420 eV, in 81 sites with one mean-value k-point. The search then went on from its low forms and hops in 324 sites with the Γ point. In all it took 130 relaxations and 110 bands in r²SCAN. r²SCAN's barrier is from single points on the deciding structures, at 520 eV with one mean-value k-point. Those runs were made earlier, and aren't among the times below.", "known_error": "It missed 10 loosely measured barriers of interstitials, most in nitrides, by 0.43 eV on average (at worst 1.15 too low).", "barrier_eV": 2.04}, {"method": "HSE06", "program": "dft", "how": "r²SCAN's value, plus the change from r²SCAN to HSE06 in self-consistent single points, in 81 sites at 520 eV with one mean-value k-point.", "known_error": "With its own structures it did about as well as r²SCAN on those.", "doubts": ["Some of these results are doubtful; see the notes after them."], "barrier_eV": 1.99, "notes_on_the_results": {"doubts": ["r²SCAN's value in the smaller cell, where this and the later corrections are taken, differs from the larger cell's by 0.23 eV."]}}, {"method": "RPA+ on r²SCAN's orbitals", "program": "dft", "how": "r²SCAN's value, plus the change from r²SCAN to exact exchange with random-phase correlation and a local short-range correction, evaluated once on r²SCAN's orbitals. That is for the whole cell of 81 sites at 500 eV, without the cores' correlation, at the one k-point (½, ½, 0).", "known_error": "It wasn't checked on this sort of defect, and was no nearer than r²SCAN to other guests' measured barriers. Another k-point moved its change by up to 0.24 eV in a test with a small gap, and by 0.03 or less in four others.", "barrier_eV": 2.18, "each_run_with_its_scf": ["22.8 minutes on 32 vCPUs, with 25 GiB", "29.6 minutes on 32 vCPUs, with 25 GiB"]}, {"method": "RPA+ on HSE06's orbitals", "program": "dft", "how": "HSE06's value, plus the change from HSE06 to exact exchange with random-phase correlation and a local short-range correction, evaluated once on HSE06's orbitals. That is for the whole cell of 81 sites at 500 eV, without the cores' correlation, at the one k-point (½, ½, 0).", "known_error": "It wasn't checked on this sort of defect, and was no nearer than r²SCAN to other guests' measured barriers. Other k-points moved its change by up to 0.05 eV in five hops in Si and Ge.", "barrier_eV": 2.16, "each_run_with_its_scf": ["32.4 minutes on 32 vCPUs, with 34 GiB", "34.4 minutes on 32 vCPUs, with 34 GiB"]}, {"method": "CCSD(T) embedded in RPA+", "program": "dft", "how": "The value in RPA+ on HSE06's orbitals, plus the change when coupled cluster with singles, doubles and perturbative triples replaces it for a region around the defect, in the same cell and at the same k-point. It keeps about 8 to 11 virtual natural orbitals for each occupied one, with an MP2 correction for more. The rest of the crystal stays in RPA+.", "known_error": "It wasn't checked on this sort of defect, and was no nearer than r²SCAN to other guests' measured barriers. A larger region or more virtual orbitals moved it by up to 0.03 eV in five simple closed-shell hops.", "why_null": "It wasn't run, since a region of whole shells, with all the nearest neighbours of the atoms that change, would have over about 33 occupied orbitals, the limit that was set for these machines' memory.", "barrier_eV": null}], "structures": {"about": "r²SCAN's places in the smaller cell, in Å, of the atoms near the change, at the minimum and then at the saddle, where like atoms are paired by nearness. The saddle needn't lie beside the minimum, so the arrows needn't show a single hop, and an atom's periodic image may be nearer to the guest than the place that is shown.", "unit_cell_ang": [[5.439, 0.0, 0.0], [0.0, 5.439, 0.0], [0.0, 0.0, 5.439]], "supercell_ang": [[0.0, 8.158, 8.158], [8.158, 0.0, 8.158], [8.158, 8.158, 0.0]], "atoms": ["Cu 0.00 0.00 0.00 → 0.92 0.91 0.92", "F 1.41 1.32 1.41 → 1.35 1.32 2.60", "F 1.38 1.37 4.13 → 0.75 0.75 4.88", "F 1.10 1.21 -1.10 → 1.26 1.25 -0.87", "F -1.10 1.21 1.10 → -0.91 1.40 1.24", "F 1.41 -1.33 1.41 → 1.41 -0.94 1.24", "F -1.10 -1.21 1.10 → -1.30 -1.31 1.44", "F 1.10 -1.21 -1.10 → 1.45 -1.34 -1.38", "Ca 0.09 0.00 2.91 → -0.19 -0.19 3.13", "Ca -0.01 2.72 5.43 → -0.03 2.70 5.54", "Ca 2.71 0.00 5.45 → 2.71 -0.03 5.54", "Ca 2.74 2.72 2.74 → 2.90 2.89 2.72", "F -1.41 1.32 -1.41 → -1.34 1.44 -1.38", "Ca 2.91 0.00 0.09 → 3.08 -0.22 -0.23", "F -1.41 -1.33 -1.41 → -1.33 -1.33 -1.32", "F 1.33 1.38 6.83 → 1.42 1.42 7.09", "F 1.38 -1.38 4.13 → 1.35 -1.55 3.99", "F -1.36 1.36 3.99 → -1.55 1.35 3.99", "Ca 0.00 2.94 0.00 → -0.21 3.07 -0.23", "F 1.36 4.07 4.07 → 1.39 3.94 4.07", "F 4.08 1.35 4.08 → 3.95 1.39 4.06", "F 4.13 1.37 1.38 → 3.85 1.36 1.25", "F 1.36 4.09 1.36 → 1.36 3.85 1.25", "Ca -0.10 0.00 -2.91 → -0.06 -0.06 -2.75", "Ca -2.91 0.00 -0.09 → -2.72 -0.01 -0.02", "Ca 0.00 -2.95 0.00 → -0.01 -2.73 -0.02", "F -1.41 1.35 6.75 → -1.41 1.38 6.82", "F 1.33 -1.38 6.83 → 1.38 -1.41 6.82", "F -1.36 -1.37 3.99 → -1.50 -1.50 4.23"]}, "run_times": ["r²SCAN single point, in the DFT code, 2 runs (82 atoms): 16 to 18 s each on 16 vCPUs (AMD EPYC).", "HSE06 single point, in the DFT code, 2 runs (82 atoms): 80 to 105 s each on 16 vCPUs (AMD EPYC).", "RPA+ single point on r²SCAN's orbitals, in the DFT code, 2 runs (82 atoms): 1,370 to 1,777 s each on 32 vCPUs (AMD EPYC).", "RPA+ single point on HSE06's orbitals, in the DFT code, 2 runs (82 atoms): 1,943 to 2,067 s each on 32 vCPUs (AMD EPYC)."]}